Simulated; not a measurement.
{"formula": "Mg2GaSbO6", "space_group": "R3", "property": "orbital make-up of the electronic states", "method": {"name": "r²SCAN, with Löwdin's projections of the states", "program": "our DFT code", "known_error": "In our tests on 61 crystals, our DFT code and VASP agreed within 0.05 eV on a centre and 1 point on a share nine times in ten, but another choice of orbitals often changes a share by 10 to 60% of itself, and typically moves a centre by 0.1 eV, or by 0.3 for an early metal's d and 0.7 for a metal's p."}, "notes": ["Our DFT code projects the states on free atoms' orbitals, made orthogonal by Löwdin's method, and our own script averages over energy, so counts and shares are approximate.", "A shell's centre is the mean energy of the middle 80% of its filled states, over all its element's atoms, and its marks are the means around their 10% and 90% points. Its count includes its share of the bonds, so a formally empty shell has one too.", "What a shell has below the lowest energy that is counted, as in the 2s bands of N, O and F, is left out, so its count can be short.", "Energies are from the valence-band top, and states are counted down to −12 eV, or −17 for Ga 4s and Sb 5s. A shell may have gaps between its marks, so its centre is a mean and needn't be a level. Weight in a distant band can pull a mark far out, and the centre too.", "The shares of the highest filled and the lowest empty state are means over any states that are degenerate with them. Those within 0.3 eV can differ, since a flatter band nearby can outweigh that state.", "The rest of the states lies in shells that aren't named, such as most elements' outer s, or in no orbital, as between the atoms. At the lowest empty state it is so large that the named shells are a poor description. Most metals' empty p shells aren't projected on, so their neighbours' counts and shares take in part of that weight.", "These states are calculated without spin–orbit coupling, which would split Sb 5p.", "The remaining notes are on the crystal's structure and ground state.", "The gap in r²SCAN is typically 20 to 30% too narrow, by our tests."], "values": {"filled_shells": {"Ga 4s": {"electrons_per_atom": 0.5, "centre_eV": -5.53, "lower_mark_eV": -8.2, "upper_mark_eV": -2.5}, "Ga 4p": {"electrons_per_atom": 0.8, "centre_eV": -3.44, "lower_mark_eV": -5.6, "upper_mark_eV": -1.5}, "Sb 5s": {"electrons_per_atom": 0.7, "centre_eV": -7.53, "lower_mark_eV": -8.3, "upper_mark_eV": -5.3}, "Sb 5p": {"electrons_per_atom": 1.1, "centre_eV": -4.14, "lower_mark_eV": -5.6, "upper_mark_eV": -2.2}, "O 2p": {"electrons_per_atom": 5.2, "centre_eV": -1.86, "lower_mark_eV": -4.9, "upper_mark_eV": -0.3}}, "shares_within_0.3_eV_of_the_valence_band_top_percent": {"O 2p": 97, "the rest": 2}, "shares_within_0.3_eV_of_the_conduction_band_bottom_percent": {"O 2p": 24, "Sb 5s": 22, "Ga 4s": 15, "Ga 4p": 1, "the rest": 37}, "shares_of_the_highest_filled_state_percent": {"O 2p": 98, "the rest": 2}, "shares_of_the_lowest_empty_state_percent": {"Sb 5s": 22, "O 2p": 21, "Ga 4s": 16, "the rest": 41}}, "structure": {"cell": {"a": 5.124, "c": 13.675}, "sites": [["Mg", "3a", 0, 0, 0], ["Mg", "3a", 0, 0, 0.497], ["Ga", "3a", 0, 0, 0.2114], ["Sb", "3a", 0, 0, 0.7055], ["O", "9b", 0.0425, 0.6858, 0.2749], ["O", "9b", 0.0426, 0.3545, 0.7745]], "relaxed_in": "r²SCAN", "starting_structure": "a calculated one, made by putting other elements into a structure from the Materials Project or the Crystallography Open Database and relaxing it with the learned potential PET-OMat"}, "ground_state": {"method": "r²SCAN", "program": "our DFT code", "energy_above_hull_meV_per_atom": 28, "magnetic_order": "none"}, "run_times": {"this_property": ["Our DFT code, r²SCAN single point with density of states (10 atoms, 6×6×6 k-mesh, 13×13×13 k-mesh for the density of states): 21 s on 16 vCPUs (AMD EPYC)."]}}